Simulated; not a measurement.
{"material": "amorphous SiO₂/largely crystalline HfO₂ with an oxide layer of 50% Ba and 50% Rb", "family": "dipole layers between amorphous silica and largely crystalline hafnia", "design": {"dopant": "Ba", "codopant": "Rb", "share": 50}, "added_cations_1e14_per_cm2": {"Ba": 3.63, "Rb": 3.63}, "method": "Learned potentials made this structure. NEP89 quenched the two films, and PET-MAD relaxed them, and then, with every mass set to 25 u, melted the middle of the stack at 5000 K, held it at 3200 K for 4.5 ps, cooled it to 1400 K in 9 ps and then to 100 K, and relaxed it. r²SCAN at 500 eV (PAW, Γ point, dipole correction) then relaxed it for up to 12 steps, towards 0.12 eV/Å. Atoms tagged 0 stayed where the potentials put them, and those tagged 2 moved as one body. The undoped stacks' and crystalline oxides' values were calculated beforehand in the DFT code, with the same PAW files. A threshold shift is the vacuum step of a blank, which is the same stack with a layer of HfO₂, less this stack's.", "check_against_measurements": "This method missed its check: for six elements, differences between mean shifts were 0.32 V off, where 0.25 was allowed and predicting no change gives 0.44. That supports a large change's direction, and not its size. The other quantities are unchecked. No measured shift was compared for Ba. No measured shift was compared for Rb.", "limits": "There is no silicon channel, gate metal or fixed charge, and the layer was put at the interface by hand. The potentials have no explicit long-range electrostatics. PET-MAD's energies favour large dipoles more than r²SCAN's do, so it probably exaggerates differences between layers. The slab's free faces can set its gap. The melt's height is fixed by an assumed volume for each oxide, which the added thickness mostly repeats.", "note": "This is one small glass. Its step scatters from glass to glass by 0.6 to 1.2 V, depending on the layer, so only the mean of many is a prediction. A state's shares are as the DFT code divides it among the atoms, and another division would give other shares.", "zero_of_the_shifts": "The blank only adds HfO₂ to HfO₂, which should shift nothing, yet its vacuum step lies 0.26 ± 0.05 V from that of the stack with no layer, for an unknown cause. So the zero of these shifts is unsure by about that much, and those from the blank were mostly more negative than the measured ones.", "threshold_shift_of_all_cells_V": {"mean": -1.64, "standard_error": 0.106, "cells": 126, "mean_from_the_stack_with_no_layer": -1.378}, "r2SCAN": {"vacuum_step_hafnia_less_silica_eV": 0.901, "slab_gap_eV": 3.379, "highest_filled_state_shares": {"Si": 0.0, "O": 0.94, "Hf": 0.05, "Rb": 0.0, "Ba": 0.0}, "lowest_empty_state_shares": {"Si": 0.26, "O": 0.71, "Hf": 0.0, "Rb": 0.03, "Ba": 0.0}, "threshold_shift_V": -2.38, "largest_force_left_eV_per_angstrom": 0.069, "dopants": {"Ba": {"effective_coordination_number": 5.69, "oxygen_bond_angstrom": 2.708, "share_of_its_oxygens_on_Si": 0.47, "share_of_its_oxygens_on_Hf": 0.63}, "Rb": {"effective_coordination_number": 5.67, "oxygen_bond_angstrom": 2.891, "share_of_its_oxygens_on_Si": 0.86, "share_of_its_oxygens_on_Hf": 0.14}}, "Si_O_Si_bridges": 42, "oxygens_on_one_Si": 12, "O_O_bonds": 0}, "structure_from_the_learned_potentials": {"cell_angstrom": [10.5, 10.5, 30.0], "elements": "Si O Si O O O O O O Si O O Si O O O Si O O O Si O O O Si O O O O O Si O Si Si Si Si Si Si O O O O O Si Si O O O Si O O Si O Si Si O O Si O Si O O O O Si O O O O O Si O O Hf O O O O O O O O Hf Hf O Hf O O Hf O O O O O O O O O Hf Hf Hf Hf Hf Hf Hf O Hf O O O O O Hf Hf Hf Hf O O O Hf O O O Hf O O O Hf O O O O O Hf Hf O O O O Hf O Hf O O Rb O O Rb O Rb O Ba Ba O O Ba Rb Ba", "tags": "00101001100001000111111100000101000011100011011011010110011001000110111021122122111211212121211222121211122111121121221122221122221212211212122111111111111111", "positions_angstrom": [[4.132, 8.754, 6.129], [2.688, 8.373, 5.428], [4.224, 8.988, 10.933], [7.721, 10.191, 6.491], [1.898, 0.573, 13.835], [3.812, 10.216, 6.737], [1.936, 1.716, 6.248], [4.299, 2.602, 10.408], [6.929, 7.489, 15.198], [5.612, 3.394, 6.841], [0.353, 2.418, 8.338], [10.269, 0.332, 6.844], [8.254, 7.881, 8.665], [9.365, 2.9, 10.519], [8.756, 3.938, 8.1], [3.432, 5.638, 8.548], [9.342, 2.672, 8.931], [2.315, 1.124, 11.12], [8.892, 5.786, 14.697], [6.902, 2.169, 10.547], [9.322, 10.142, 12.498], [6.336, 5.423, 13.703], [2.093, 1.584, 16.27], [1.528, 6.444, 10.282], [0.407, 1.832, 6.799], [3.043, 1.366, 8.517], [9.001, 9.326, 8.648], [4.945, 4.82, 6.418], [0.233, 7.231, 5.749], [2.577, 7.34, 18.622], [9.237, 6.753, 6.188], [3.596, 7.999, 9.836], [8.638, 3.799, 6.473], [2.546, 6.866, 9.173], [3.883, 5.871, 6.993], [1.753, 7.31, 6.275], [3.238, 6.36, 17.486], [1.907, 0.039, 12.317], [8.821, 1.203, 12.408], [9.83, 2.774, 5.972], [2.514, 5.866, 6.097], [5.71, 3.415, 8.446], [5.9, 4.533, 11.038], [6.149, 4.178, 12.677], [7.04, 8.724, 6.271], [10.145, 1.434, 15.34], [5.678, 8.479, 11.478], [8.46, 1.379, 8.453], [5.752, 3.235, 10.065], [4.48, 10.429, 10.202], [4.424, 7.41, 7.017], [7.296, 8.156, 11.467], [5.634, 8.903, 5.467], [7.574, 6.445, 14.122], [1.135, 1.788, 14.917], [9.16, 6.843, 7.81], [8.917, 5.226, 5.76], [3.558, 1.24, 10.06], [7.794, 7.378, 10.106], [3.354, 1.25, 6.949], [6.888, 8.104, 7.793], [4.046, 7.13, 16.28], [7.098, 3.296, 6.176], [4.581, 2.198, 6.437], [8.854, 0.055, 7.603], [4.993, 3.273, 13.231], [0.397, 10.07, 11.867], [1.863, 7.658, 7.894], [8.237, 9.476, 11.446], [9.364, 9.356, 13.839], [8.178, 2.404, 11.562], [8.114, 7.74, 5.525], [9.121, 1.563, 24.518], [1.527, 1.315, 18.272], [7.877, 5.094, 20.85], [6.312, 1.561, 24.568], [9.122, 5.066, 24.516], [7.25, 6.937, 18.817], [1.382, 3.312, 22.757], [3.877, 8.562, 24.519], [7.894, 8.633, 20.938], [2.588, 8.561, 20.857], [3.89, 10.118, 20.516], [10.416, 10.31, 24.145], [1.518, 3.196, 14.274], [9.321, 3.455, 20.201], [3.872, 1.568, 24.514], [10.303, 5.226, 20.03], [7.749, 1.563, 23.045], [8.374, 10.048, 18.778], [3.913, 6.811, 22.56], [3.328, 0.082, 18.592], [9.128, 8.564, 24.519], [5.553, 3.085, 19.382], [5.198, 1.468, 16.466], [3.869, 5.066, 24.52], [6.311, 5.061, 24.57], [3.907, 3.319, 22.559], [1.049, 8.627, 19.05], [5.166, 6.812, 24.145], [6.023, 6.974, 16.866], [2.501, 5.064, 23.043], [3.811, 3.507, 20.46], [3.847, 6.719, 20.407], [9.165, 6.823, 20.233], [6.632, 3.313, 22.756], [10.419, 6.812, 24.141], [5.063, 8.356, 20.35], [4.521, 5.961, 18.474], [8.474, 1.609, 20.879], [0.167, 2.634, 18.852], [9.158, 3.311, 22.562], [6.559, 4.881, 19.138], [4.857, 1.53, 18.325], [7.749, 5.063, 23.045], [6.706, 9.021, 19.275], [9.161, 10.311, 22.561], [1.062, 5.063, 24.566], [5.681, 0.276, 19.731], [9.342, 10.309, 20.495], [1.062, 1.562, 24.572], [6.318, 8.564, 24.571], [6.635, 10.312, 22.753], [5.161, 3.313, 24.143], [3.069, 9.346, 12.109], [1.06, 9.83, 17.419], [6.637, 6.814, 22.758], [5.169, 10.311, 24.143], [1.385, 10.313, 22.757], [3.912, 10.309, 22.562], [2.609, 5.072, 20.86], [9.162, 6.814, 22.559], [0.707, 0.131, 19.796], [2.504, 8.564, 23.045], [2.498, 1.563, 23.046], [3.126, 1.558, 20.951], [10.09, 7.414, 18.376], [1.388, 6.814, 22.751], [5.15, 5.17, 20.71], [10.412, 3.311, 24.145], [8.187, 3.789, 18.638], [7.754, 8.563, 23.046], [1.068, 8.561, 24.568], [10.368, 8.408, 20.689], [1.085, 9.764, 9.245], [3.149, 2.692, 18.595], [7.76, 7.219, 12.671], [0.087, 6.832, 12.634], [5.915, 8.911, 17.45], [7.706, 2.922, 15.505], [2.273, 5.26, 16.923], [9.205, 9.632, 16.279], [10.238, 5.027, 17.089], [6.412, 5.037, 17.045], [7.683, 3.505, 12.627], [3.836, 3.615, 15.501], [2.31, 4.072, 11.752], [3.594, 9.803, 15.962]]}, "structure_after_r2SCAN": {"cell_angstrom": [10.5, 10.5, 30.0], "elements": "Si O Si O O O O O O Si O O Si O O O Si O O O Si O O O Si O O O O O Si O Si Si Si Si Si Si O O O O O Si Si O O O Si O O Si O Si Si O O Si O Si O O O O Si O O O O O Si O O Hf O O O O O O O O Hf Hf O Hf O O Hf O O O O O O O O O Hf Hf Hf Hf Hf Hf Hf O Hf O O O O O Hf Hf Hf Hf O O O Hf O O O Hf O O O Hf O O O O O Hf Hf O O O O Hf O Hf O O Rb O O Rb O Rb O Ba Ba O O Ba Rb Ba", "tags": "00101001100001000111111100000101000011100011011011010110011001000110111021122122111211212121211222121211122111121121221122221122221212211212122111111111111111", "positions_angstrom": [[4.132, 8.754, 6.129], [2.688, 8.373, 5.428], [4.232, 8.979, 10.924], [7.721, 10.191, 6.491], [1.861, 0.642, 13.752], [3.812, 10.216, 6.737], [1.936, 1.716, 6.248], [4.328, 2.591, 10.395], [6.956, 7.621, 15.05], [5.612, 3.394, 6.841], [0.353, 2.418, 8.338], [10.269, 0.332, 6.844], [8.254, 7.881, 8.665], [9.373, 2.911, 10.513], [8.756, 3.938, 8.1], [3.432, 5.638, 8.548], [9.342, 2.672, 8.931], [2.325, 1.116, 11.06], [8.88, 5.812, 14.658], [6.92, 2.174, 10.527], [9.333, 10.124, 12.436], [6.328, 5.462, 13.654], [1.93, 1.903, 16.096], [1.49, 6.459, 10.246], [0.407, 1.832, 6.799], [3.043, 1.366, 8.517], [9.001, 9.326, 8.648], [4.945, 4.82, 6.418], [0.233, 7.231, 5.749], [2.471, 7.718, 18.324], [9.237, 6.753, 6.188], [3.601, 7.987, 9.827], [8.638, 3.799, 6.473], [2.546, 6.866, 9.173], [3.883, 5.871, 6.993], [1.753, 7.31, 6.275], [3.133, 6.697, 17.224], [1.893, 0.056, 12.264], [8.808, 1.174, 12.356], [9.83, 2.774, 5.972], [2.514, 5.866, 6.097], [5.71, 3.415, 8.446], [5.94, 4.563, 10.988], [6.153, 4.208, 12.639], [7.04, 8.724, 6.271], [10.033, 1.53, 15.048], [5.68, 8.46, 11.466], [8.46, 1.379, 8.453], [5.773, 3.243, 10.064], [4.498, 10.409, 10.169], [4.424, 7.41, 7.017], [7.306, 8.14, 11.446], [5.634, 8.903, 5.467], [7.574, 6.478, 14.075], [1.021, 1.942, 14.708], [9.16, 6.843, 7.81], [8.917, 5.226, 5.76], [3.592, 1.232, 10.049], [7.781, 7.358, 10.08], [3.354, 1.25, 6.949], [6.888, 8.104, 7.793], [3.978, 7.426, 16.018], [7.098, 3.296, 6.176], [4.581, 2.198, 6.437], [8.854, 0.055, 7.603], [4.971, 3.308, 13.131], [0.395, 10.097, 11.773], [1.863, 7.658, 7.894], [8.223, 9.47, 11.398], [9.439, 9.282, 13.739], [8.184, 2.408, 11.563], [8.114, 7.74, 5.525], [8.976, 1.947, 24.288], [1.416, 1.666, 18.109], [7.752, 5.47, 20.643], [6.167, 1.945, 24.338], [8.976, 5.45, 24.286], [7.104, 7.278, 18.591], [1.237, 3.696, 22.527], [3.732, 8.946, 24.289], [7.749, 9.016, 20.692], [2.457, 8.931, 20.605], [3.783, 10.481, 20.305], [10.271, 10.694, 23.915], [1.419, 3.284, 13.946], [9.214, 3.806, 20.045], [3.727, 1.952, 24.284], [10.174, 5.605, 19.849], [7.604, 1.947, 22.815], [8.224, 10.431, 18.536], [3.768, 7.195, 22.329], [3.211, 0.462, 18.394], [8.982, 8.948, 24.289], [5.426, 3.441, 19.212], [5.081, 1.805, 16.294], [3.724, 5.45, 24.29], [6.166, 5.445, 24.34], [3.762, 3.703, 22.329], [0.936, 8.977, 18.868], [5.021, 7.196, 23.915], [5.935, 7.247, 16.69], [2.355, 5.448, 22.813], [3.667, 3.89, 20.235], [3.72, 7.084, 20.168], [9.038, 7.198, 20.049], [6.487, 3.697, 22.526], [10.274, 7.196, 23.911], [4.93, 8.716, 20.094], [4.372, 6.266, 18.24], [8.334, 1.974, 20.659], [0.082, 3.016, 18.708], [9.013, 3.695, 22.332], [6.453, 5.202, 18.961], [4.734, 1.908, 18.141], [7.604, 5.447, 22.815], [6.571, 9.367, 19.02], [9.016, 10.695, 22.331], [0.917, 5.447, 24.336], [5.563, 0.62, 19.498], [9.187, 10.673, 20.266], [0.916, 1.945, 24.342], [6.173, 8.948, 24.341], [6.49, 10.696, 22.523], [5.016, 3.697, 23.913], [3.059, 9.357, 12.071], [0.959, 10.155, 17.233], [6.492, 7.198, 22.528], [5.024, 10.695, 23.913], [1.24, 10.697, 22.527], [3.766, 10.693, 22.332], [2.473, 5.457, 20.62], [9.016, 7.198, 22.329], [0.552, 0.481, 19.577], [2.359, 8.948, 22.815], [2.353, 1.947, 22.816], [2.971, 1.931, 20.701], [9.957, 7.784, 18.18], [1.243, 7.198, 22.521], [5.019, 5.553, 20.497], [10.267, 3.695, 23.915], [8.077, 4.092, 18.478], [7.608, 8.947, 22.816], [0.923, 8.945, 24.338], [10.234, 8.779, 20.499], [1.101, 9.766, 9.227], [3.028, 3.073, 18.358], [7.812, 7.178, 12.598], [0.208, 6.814, 12.792], [5.827, 9.23, 17.173], [7.67, 3.09, 15.598], [2.151, 5.629, 16.616], [9.105, 9.808, 16.146], [10.16, 5.342, 17.05], [6.312, 5.316, 16.874], [7.681, 3.515, 12.612], [3.675, 3.869, 15.3], [2.153, 4.042, 11.492], [3.49, 10.082, 15.865]]}, "run_times": ["melt and quench of 2 cells with the learned potential PET-MAD, 64 runs (158 atoms): 2,030 to 7,822 s each on 4 vCPUs (AMD EPYC, Intel Xeon).", "r²SCAN relaxation, 126 runs (158 atoms): 132 to 1,208 s each on 16 vCPUs (AMD EPYC, Intel Xeon).", "HSE06 single point, 4 runs (158 atoms): 403 to 913 s each on 16 vCPUs (AMD EPYC, Intel Xeon)."]}